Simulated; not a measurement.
{"formula": "C4H6CuN8", "space_group": "P2_1/c", "property": "dielectric response", "method": {"name": "r²SCAN+rVV10 finite displacements for the vibrations and the Born charges, by forces and Berry phases, and HSE06 perturbation theory for the electronic permittivity, at 0 K, in its magnetic order", "program": "dft", "known_error": "In our tests of this method on magnetic insulators in which HSE06 gave a value, most of them with a U, the electronic permittivity was typically 5% from the measured one (12 crystals, whose mean errors reached 10%), and the static one typically 7% (15, many measured at room temperature, whose mean errors reached 21%), but no tested crystal was molecular or hydrogen-bonded or was made of layers or chains."}, "notes": ["Perturbation theory here doesn't take r²SCAN with spin, so the electronic permittivity is HSE06's, on the same structure.", "Harmonic stretches of bonds to H lie several per cent above the real ones.", "Any group that turns in the real crystal, and would add to the static permittivity, is held here in one orientation.", "The indices and the reflectance, at normal incidence, hold well below the gap and above the vibrations, and the polarisability is by Clausius and Mossotti's relation. A single permittivity is a mean over directions, and the single index and the reflectance follow from the mean electronic permittivity. The principal indices are listed lowest first, and the birefringence is their spread.", "Tensors have x along a and y in the plane of a and b, and a Born tensor is that of the atom at its site's listed position, with a row for each direction of the field. An element's sites are numbered in the structure's order.", "The listed frequencies are harmonic, at Γ and transverse, with each degenerate set given once. Stability away from Γ wasn't calculated.", "The remaining notes are on the crystal's structure and ground state.", "Without a U, the gap in r²SCAN+rVV10 of a compound with moments on an open d shell can be several times too narrow.", "r²SCAN+rVV10 can choose the wrong magnetic order, or give one to a crystal that really has none."], "caution": "The crystal's structure or ground state is in some doubt; see the notes after the results.", "structure": {"cell": {"a": 6.709, "b": 9.668, "c": 6.736, "beta": 110.38}, "sites": [["Cu", "2a", 0, 0, 0], ["C", "4e", 0.1375, 0.2133, 0.4071], ["C", "4e", 0.2612, 0.505, 0.0179], ["N", "4e", 0.1141, 0.1667, 0.9052], ["N", "4e", 0.1482, 0.0826, 0.3792], ["N", "4e", 0.2788, 0.5922, 0.5501], ["N", "4e", 0.3565, 0.5941, 0.1282], ["H", "4e", 0.2956, 0.6905, 0.6088], ["H", "4e", 0.3075, 0.5959, 0.4107], ["H", "4e", 0.3938, 0.5317, 0.6522]], "relaxed_in": "r²SCAN+rVV10", "starting_structure": "a measured one from the Crystallography Open Database"}, "values": {"static_permittivity": 4.37, "electronic_permittivity": 2.77, "ionic_permittivity": 1.6, "refractive_index": 1.66, "principal_refractive_indices": [1.502, 1.58, 1.887], "birefringence": 0.386, "reflectance_below_the_gap": 0.062, "electronic_polarisability_Å3_per_formula_unit": 18.1, "static_permittivity_tensor": [[3.35, 0, 0.3], [0, 5.36, 0], [0.3, 0, 4.41]], "electronic_permittivity_tensor": [[2.32, 0, 0.1], [0, 3.56, 0], [0.1, 0, 2.43]], "born_charges_e": [{"site": "Cu", "mean": 1.78, "tensor": [[1.49, 0.13, 0.02], [-0.04, 2.23, -0.01], [0.02, 0.2, 1.6]]}, {"site": "C1", "mean": 1.5, "tensor": [[0.34, -0.51, -0.05], [-0.21, 3.93, 0.05], [-0.06, 0.13, 0.24]]}, {"site": "C2", "mean": 1.26, "tensor": [[0.69, 0.61, 0.48], [0.86, 1.9, 1.43], [0.53, 1.26, 1.17]]}, {"site": "N1", "mean": -1.15, "tensor": [[-0.46, -0.36, 0.03], [-0.12, -2.45, -0.12], [0.08, -0.01, -0.55]]}, {"site": "N2", "mean": -1.64, "tensor": [[-0.52, 0.7, -0.21], [0.7, -3.35, 0.59], [-0.3, 0.51, -1.06]]}, {"site": "N3", "mean": -0.74, "tensor": [[-0.75, -0.04, -0.03], [-0.08, -0.72, -0.09], [0.02, 0.15, -0.74]]}, {"site": "N4", "mean": -1.2, "tensor": [[-0.89, -0.13, -0.2], [-0.29, -1.56, -0.59], [-0.2, -0.41, -1.16]]}, {"site": "H1", "mean": 0.37, "tensor": [[0.19, 0.04, 0], [-0.07, 0.73, 0.01], [-0.02, -0.03, 0.19]]}, {"site": "H2", "mean": 0.39, "tensor": [[0.28, -0.05, -0.2], [-0.07, 0.23, 0.16], [-0.16, 0.02, 0.67]]}, {"site": "H3", "mean": 0.33, "tensor": [[0.36, -0.21, 0.18], [0.08, 0.19, -0.03], [0.1, -0.24, 0.44]]}], "infrared_active_frequencies_cm-1": [39, 54, 84, 86, 97, 108, 110, 125, 144, 167, 168, 178, 193, 215, 219, 230, 242, 251, 252, 304, 309, 330, 337, 468, 470, 506, 506, 522, 524, 541, 544, 652, 656, 727, 737, 743, 754, 945, 947, 1274, 1280, 1433, 1435, 1639, 1640, 1648, 1667, 2221, 2242, 2273, 2278, 3334, 3337, 3429, 3443, 3466, 3475], "permittivity_that_each_adds": [0.0, 0.0, 0.01, 0.01, 0.13, 0.0, 0.36, 0.08, 0.25, 0.0, 0.04, 0.0, 0.1, 0.08, 0.0, 0.08, 0.0, 0.03, 0.04, 0.06, 0.02, 0.0, 0.0, 0.0, 0.0, 0.0, 0.04, 0.0, 0.01, 0.0, 0.01, 0.01, 0.01, 0.02, 0.0, 0.02, 0.01, 0.01, 0.0, 0.0, 0.01, 0.01, 0.0, 0.0, 0.0, 0.0, 0.01, 0.09, 0.01, 0.0, 0.01, 0.0, 0.0, 0.01, 0.0, 0.0, 0.0], "other_optical_frequencies_cm-1": [71, 92, 96, 116, 126, 128, 133, 135, 152, 152, 181, 183, 197, 199, 207, 241, 268, 269, 296, 312, 408, 410, 512, 512, 520, 532, 548, 549, 650, 654, 697, 700, 715, 719, 943, 947, 1278, 1280, 1435, 1436, 1644, 1662, 1676, 1686, 2224, 2232, 2271, 2304, 3346, 3348, 3425, 3430, 3466, 3477], "highest_polar_longitudinal_frequency_cm-1": 3483}, "ground_state": {"method": "r²SCAN+rVV10", "program": "dft", "energy_above_hull_meV_per_atom": 222, "magnetic_order": "ferromagnetic", "kind_of_order_is_decided_in_this_method": false}, "notes_on_the_results": {"notes": ["Light that passes straight through the layers has indices of 1.532 and 1.887, which differ by 0.356.", "For a field straight across the layers the static permittivity is 3.67. Of the 1.60 that the ions add to the mean permittivity, 0.36 comes from the vibration at 110 cm⁻¹ (kinetic energy 54% Cu, 31% N and 14% C), 0.25 from that at 144 cm⁻¹ (60% N, 24% Cu and 15% C) and 0.13 from that at 97 cm⁻¹ (55% N, 27% Cu and 15% C). The polar vibrations' mean frequency, weighted by what each adds and taken over inverse squares, is 149 cm⁻¹.", "The lowest optical vibration's kinetic energy is 52% N and 36% Cu, and the highest one's 92% H.", "The structure's symmetry forbids piezoelectricity.", "For comparison, the crystal was relaxed again and calculated wholly in PBEsol, with a U of 7 eV on Cu, without dispersion forces. Its volume there is 8.5% larger. Its gap on the k-mesh is then 2.00 eV. That gives a mean electronic permittivity of 2.82 and a static one of 4.78, with the lowest vibration at 46 cm⁻¹. That relaxation, and any run in PBEsol with phonons or Berry phases, count in this record's times, but not in its values.", "The remaining notes are on the crystal's structure and ground state.", "Its volume ends 10% smaller and its cell's c ends 7% shorter than in the measured structure from which it began. The calculation leaves out thermal and zero-point expansion.", "The magnetic order is undecided, since the lowest states are too close to rank with confidence.", "The gap depends on the order: in r²SCAN+rVV10 and on the same k-points, another state, with opposed spins and no net moment, has a gap that is 0.08 eV wider."]}, "run_times": {"this_property": ["r²SCAN+rVV10 finite-difference Γ-point phonons with their ground state (38 atoms, 48 k-points, spin-polarised): 20 min on 16 vCPUs (Intel Xeon).", "r²SCAN+rVV10 single point with Berry-phase polarisation, 58 runs (38 atoms, 75 k-points, spin-polarised): 17 s to 2.0 min each on 16 vCPUs, summing to 44 min.", "HSE06 single point (38 atoms, 12 k-points, spin-polarised): 69 s on 16 vCPUs (Intel Xeon).", "HSE06 DFPT permittivity and Born charges with their ground state (38 atoms, 12 k-points, further k-points of its own for the field's response, spin-polarised): 9.7 min on 32 vCPUs (Intel Xeon).", "PBEsol+U single point, 2 runs (38 atoms, 24 k-points, spin-polarised): 11 to 14 s each on 4 vCPUs.", "PBEsol+U search for the lowest filling of the orbitals (38 atoms, 8 k-points, spin-polarised, light settings): 27 s on 4 vCPUs (AMD EPYC 9R45).", "PBEsol+U relaxation (38 atoms, 24 k-points, spin-polarised, 11 steps): 53 s on 16 vCPUs (Intel Xeon).", "PBEsol+U relaxation (38 atoms, 24 k-points, spin-polarised, 2 steps): 51 s on 4 vCPUs (Intel Xeon Platinum 8175M).", "PBEsol+U relaxation (38 atoms, 96 k-points, spin-polarised, 2 steps): 4 s on one H100 GPU.", "PBEsol+U single point with band energies, 2 runs (38 atoms, 96 k-points, spin-polarised): 48 s (bands at 16 k-points) and 4.1 min (bands at 82 k-points) on 4 vCPUs (Intel Xeon).", "PBEsol+U single point with band energies (38 atoms, 96 k-points, bands at 10 k-points, spin-polarised): 10 s on 16 vCPUs (AMD EPYC).", "PBEsol+U DFPT Γ-point phonons, permittivity and Born charges with their ground state (38 atoms, 45 k-points, further k-points of its own for the field's response, spin-polarised): 4.2 min on 16 vCPUs (Intel Xeon).", "Together these used 24 vCPU-hours and 4 s of an H100."]}}